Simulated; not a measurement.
{"formula": "Ag2HgSnSe3S", "space_group": "Cm", "property": "surface energy and band edges", "of": {"face": "(0 0 1)", "terminations": ["half a plane of Ag, with 2 Se at 1.61 Å beneath it as cut", "half a plane of Ag, with Se at 1.31 Å beneath it as cut"]}, "method": {"name": "r²SCAN+rVV10 on a slab", "program": "dft"}, "notes": ["The cut leaves half of one plane on each side, and a face that ends in a whole plane can have very different values.", "The cut breaks 8.6 Ag–Se (2.60 to 2.67 Å) and 2.9 Ag–S (2.48 Å) bonds per nm², for the two new faces together.", "The slab's two sides differ, so its energy and stress are their means, and any pair of numbers is in the order of the terminations.", "The slab is bare and stoichiometric. A learned potential (PET-OMat) chose its cut.", "The values leave out spin–orbit coupling.", "The remaining notes are on the crystal's structure and ground state.", "The ground state's two gaps alone don't show whether spin–orbit coupling has inverted the bands.", "r²SCAN+rVV10 puts Cu's and Ag's filled d levels too high, so such a compound's gap is typically 0.6 to 1.1 eV too narrow, and can close."], "caution": "Some of these results are doubtful; see the notes after them.", "structure": {"cell": {"a": 8.322, "b": 8.426, "c": 7.347, "beta": 124.2}, "sites": [["Ag", "4b", 0, 0.2289, 0], ["Hg", "2a", 0.5324, 0, 0.4838], ["Sn", "2a", 1.0208, 0, 0.4839], ["Se", "2a", 0.6487, 0, 0.2159], ["Se", "4b", 0.1242, 0.2418, 0.7356], ["S", "2a", 0.146, 0, 0.2554]], "relaxed_in": "r²SCAN+rVV10", "starting_structure": "a calculated one from the Open Quantum Materials Database", "slab": {"atoms": 32, "thickness_A": 24.3, "surface_cell": {"a": 5.92, "b": 5.92, "gamma": 90.7}}}, "values": {"mean_surface_energy_J_per_m2": null, "ionisation_energy_eV": null, "electron_affinity_eV": null}, "ground_state": {"method": "r²SCAN+rVV10", "program": "dft", "energy_above_hull_meV_per_atom": 24, "magnetic_order": "none"}, "notes_on_the_results": {"notes": ["As cut, the slab seems to have an electric field inside, from a polar cut or from charge that passes between its sides, and it wasn't relaxed. Another termination of this face needn't have one. Such a field tilts a slab's levels, and makes its energy depend on its thickness. So its figures are unreliable, and none is given as a value."], "on_the_method": {"known_error": "None applies, since it gives no value."}}, "run_times": {"this_property": ["The learned potential PET-OMat, first guess at the structure, which DFT may not use (8 atoms): 9 s on 4 vCPUs (AMD EPYC).", "The learned potential PET-OMat, screening and relaxations of candidate slabs, 4 runs (at most 128 atoms): from 50 s (1 face) to 3.5 min (13 faces) on 16 vCPUs (AMD EPYC), summing to 6.5 min.", "r²SCAN+rVV10 single point, 12 runs: from 43 s (48 atoms, 6 k-points, cell with vacuum) to 4.3 min (64 atoms, 40 k-points, cell with vacuum) on 16 vCPUs (AMD EPYC), summing to 22 min.", "r²SCAN+rVV10 single point, 5 runs: from 47 s (8 atoms, 150 k-points) to 3.1 min (24 atoms, 16 k-points, cell with vacuum) on 4 vCPUs, summing to 6.6 min.", "r²SCAN+rVV10 relaxation in a fixed cell, 3 runs (cell with vacuum, 7 steps): from 84 s (48 atoms, 6 k-points) to 2.0 min (64 atoms, 6 k-points) on 16 vCPUs, summing to 5.1 min.", "r²SCAN+rVV10 relaxation in a fixed cell (48 atoms, 6 k-points, cell with vacuum, 7 steps): 6 s on one H100 GPU.", "r²SCAN+rVV10 relaxation in a fixed cell (24 atoms, 9 k-points, cell with vacuum, 9 steps): 87 s on 4 vCPUs (AMD EPYC 9R45).", "r²SCAN+rVV10 single point with band energies, 2 runs (cell with vacuum): 78 s (40 atoms, 16 k-points, bands at 20 k-points) and 3.8 min (64 atoms, 12 k-points, bands at 17 k-points) on 16 vCPUs (AMD EPYC).", "r²SCAN+rVV10 single point with band energies, 2 runs (8 atoms, bands at 1 k-point): 15 s (75 k-points) and 18 s (100 k-points) on 4 vCPUs (AMD EPYC).", "HSE06 single point with band energies, 2 runs (8 atoms, 75 k-points): 39 s (bands at 5 k-points) and 43 s (bands at 1 k-point) on 16 vCPUs (AMD EPYC).", "HSE06 single point (8 atoms, 75 k-points): 53 s on 16 vCPUs (AMD EPYC).", "HSE06 single point (48 atoms, 6 k-points, cell with vacuum): 35 min on 32 vCPUs (AMD EPYC).", "Together these used 30 vCPU-hours and 6 s of an H100.", "These runs were for 4 cuts of its faces together."]}}